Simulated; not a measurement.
{"material": "PtS₂ on WS₂", "family": "stacked monolayers of transition-metal dichalcogenides", "design": {"first": "WS2", "second": "PtS2"}, "what": "The band offsets of one monolayer on another. The barrier for an electron is the second sheet's conduction edge less the first's, and for a hole the first's valence edge less the second's. Where a sheet's two faces are of different elements, the one named last faces the other sheet. A polar sheet's free structure may be given either way up. No sheet's stability was tested. Structures are Cartesian, in Å.", "method": "Each free sheet is relaxed in r²SCAN+rVV10 within its structure type, after a rough relaxation in PBEsol. Its band edges against the vacuum are HSE06's, with r²SCAN's shift by spin–orbit coupling. A slightly strained common cell, relaxed in r²SCAN+rVV10, adds the dipole that joining makes. It stands for a twisted or incommensurate stack, on which the spacing and binding depend. The sheets' mixing of states and screening of each other are left out, as are excitons, and an alloy is one ordered cell. All is in VASP, without spin polarisation.", "check_against_measurements": {"summary": "Five measured barriers for electrons, all between dichalcogenides of Mo, W or Pt, were missed by 0.07 eV on average, and the difference between two that share a sheet by 0.13 eV, against 0.29 for predicting no change. Three are differences of excitons' energies that neglect their binding, so are probably too small (Baranowski 2017, Catanzaro 2023, Zhao 2024), one is converted from a valence offset (Li 2021, with Goryca 2019's gaps), and the only one from tunnelling spectra was missed by 0.26 eV (Zhang 2025). No polar sheet, no sheet of Zr, Hf or Pd, and no gap or binding energy was checked.", "properties": {"barrier for electrons": {"bar": "missed, with only five measured junctions and four independent changes, where it asks for six of each (their error in a change was 0.13 eV, against 0.29 for predicting none)", "least_change_taken_as_resolved": "0.3 eV"}}, "failed": {"barrier for holes": "an error in a change of 1.12 eV, against a bar of 0.35 and 1.07 for predicting no change, mostly through three doubtful measurements among nine"}}, "first": {"name": "WS2", "formula": "WS2", "structure_type": "trigonal prisms, like MoS₂", "edges_against_the_facing_vacuum_eV": {"r2SCAN": {"valence": -5.894, "conduction": -3.929}, "HSE06": {"valence": -6.093, "conduction": -3.777}, "HSE06_with_spin_orbit_shift": {"valence": -5.878, "conduction": -3.834}}, "edges_in_this_cell's_zone": ["K", "K"], "gap_eV": 2.044, "least_direct_gap_eV": 2.044, "vacuum_rise_from_far_to_facing_side_eV": -0.0, "before_relaxing": {"symbols": ["S", "W", "S"], "cell": [[3.1702, 0.0, 0.0], [-1.5851, 2.745474, 0.0], [0.0, 0.0, 17.166287]], "positions": [[0.0, 1.830316, 7.0], [0.0, 0.0, 8.583144], [0.0, 1.830316, 10.166287]]}, "relaxed": {"symbols": ["S", "W", "S"], "cell": [[3.173337, 0.0, 0.0], [-1.586668, 2.74819, 0.0], [0.0, 0.0, 17.126216]], "positions": [[-0.0, 1.832127, 7.0], [-0.0, 0.0, 8.563108], [-0.0, 1.832127, 10.126216]]}}, "second": {"name": "PtS2", "formula": "PtS2", "structure_type": "octahedra, like CdI₂", "edges_against_the_facing_vacuum_eV": {"r2SCAN": {"valence": -6.638, "conduction": -4.574}, "HSE06": {"valence": -7.033, "conduction": -4.344}, "HSE06_with_spin_orbit_shift": {"valence": -6.944, "conduction": -4.323}}, "edges_in_this_cell's_zone": ["0.49 Å⁻¹ from Γ", "0.46 Å⁻¹ from Γ"], "gap_eV": 2.621, "least_direct_gap_eV": 2.742, "vacuum_rise_from_far_to_facing_side_eV": -0.0, "before_relaxing": {"symbols": ["S", "Pt", "S"], "cell": [[3.4463, 0.0, 0.0], [-1.72315, 2.984583, 0.0], [0.0, 0.0, 16.719636]], "positions": [[-0.0, 1.989722, 7.0], [0.0, 0.0, 8.359818], [1.72315, 0.994861, 9.719636]]}, "relaxed": {"symbols": ["S", "Pt", "S"], "cell": [[3.526141, 0.0, 0.0], [-1.76307, 3.053728, 0.0], [0.0, 0.0, 16.491463]], "positions": [[-0.0, 2.035818, 7.0], [-0.0, 0.0, 8.245732], [1.76307, 1.017909, 9.491463]]}}, "alignment": "type II, with electrons in PtS₂ and holes in WS₂, 1.59 eV apart", "barriers_from_first_into_second_eV": {"electron": -0.454, "hole": 1.03}, "stack": {"principal_strains": [[-0.01, -0.01], [0.0103, 0.0103]], "spacing_A": 3.41, "rigid_binding_meV_per_A2": 16.19, "rise_of_second_sheet_by_the_dipole_eV": 0.035, "before_relaxing": {"symbols": ["S", "W", "S", "S", "W", "S", "S", "W", "S", "S", "W", "S", "S", "W", "S", "S", "W", "S", "S", "W", "S", "S", "W", "S", "S", "W", "S", "S", "Pt", "S", "S", "Pt", "S", "S", "Pt", "S", "S", "Pt", "S", "S", "Pt", "S", "S", "Pt", "S", "S", "Pt", "S"], "cell": [[9.425134, 0.0, 0.0], [-4.712566, 8.162405, 0.0], [0.0, 0.0, 23.019679]], "positions": [[0.0, 1.813868, 7.0], [0.0, 0.0, 8.563108], [0.0, 1.813868, 10.126216], [-1.570855, 4.53467, 7.0], [-1.570855, 2.720802, 8.563108], [-1.570855, 4.53467, 10.126216], [-3.14171, 7.255471, 7.0], [-3.14171, 5.441603, 8.563108], [-3.14171, 7.255471, 10.126216], [3.141711, 1.813868, 7.0], [3.141711, 0.0, 8.563108], [3.141711, 1.813868, 10.126216], [1.570856, 4.53467, 7.0], [1.570856, 2.720802, 8.563108], [1.570856, 4.53467, 10.126216], [1e-06, 7.255471, 7.0], [1e-06, 5.441603, 8.563108], [1e-06, 7.255471, 10.126216], [6.283423, 1.813868, 7.0], [6.283423, 0.0, 8.563108], [6.283423, 1.813868, 10.126216], [4.712568, 4.53467, 7.0], [4.712568, 2.720802, 8.563108], [4.712568, 4.53467, 10.126216], [3.141712, 7.255471, 7.0], [3.141712, 5.441603, 8.563108], [3.141712, 7.255471, 10.126216], [5.022568, 2.890802, 16.019679], [5.695792, 4.834231, 14.773947], [3.676121, 4.445546, 13.528216], [0.983226, 7.555034, 16.019679], [6.369015, 1.336058, 14.773947], [4.349344, 0.947372, 13.528216], [1.656449, 4.05686, 16.019679], [2.329673, 6.000289, 14.773947], [0.310002, 5.611603, 13.528216], [2.329672, 0.558686, 16.019679], [3.002896, 2.502116, 14.773947], [0.983225, 2.11343, 13.528216], [-1.70967, 5.222918, 16.019679], [-1.036446, 7.166347, 14.773947], [-3.056117, 6.777661, 13.528216], [8.388687, 1.724744, 16.019679], [-0.363223, 3.668174, 14.773947], [7.04224, 3.279488, 13.528216], [4.349345, 6.388976, 16.019679], [0.31, 0.17, 14.773947], [3.002898, 7.943719, 13.528216]]}, "relaxed": {"symbols": ["S", "W", "S", "S", "W", "S", "S", "W", "S", "S", "W", "S", "S", "W", "S", "S", "W", "S", "S", "W", "S", "S", "W", "S", "S", "W", "S", "S", "Pt", "S", "S", "Pt", "S", "S", "Pt", "S", "S", "Pt", "S", "S", "Pt", "S", "S", "Pt", "S", "S", "Pt", "S"], "cell": [[9.425134, 0.0, 0.0], [-4.712566, 8.162405, 0.0], [0.0, 0.0, 23.016087]], "positions": [[-0.000775, 1.815269, 7.001468], [-0.001156, 0.00016, 8.573069], [-0.004492, 1.812077, 10.149427], [-1.570502, 4.534649, 7.001586], [-1.572724, 2.721959, 8.576721], [-1.569878, 4.537149, 10.154036], [-3.140536, 7.255624, 7.00006], [-3.140026, 5.441505, 8.57409], [-3.14275, 7.259316, 10.143249], [3.142272, 1.814769, 7.000877], [3.143163, 0.001761, 8.575276], [3.139611, 1.816109, 10.152506], [1.570816, 4.534151, 7.001797], [1.570058, 2.721197, 8.576775], [1.571983, 4.532858, 10.155078], [0.000215, 7.255746, 7.001776], [0.000706, 5.441796, 8.576993], [-8.4e-05, 7.256057, 10.154318], [6.282375, 1.814206, 7.001119], [6.282357, -0.000429, 8.576249], [6.282632, 1.812187, 10.153582], [4.713096, 4.533328, 7.0], [4.712749, 2.720489, 8.575904], [4.717594, 4.535024, 10.148335], [3.140563, 7.254333, 7.000684], [3.142171, 5.438801, 8.574709], [3.143131, 7.250674, 10.145623], [5.021401, 2.890959, 16.016087], [5.695945, 4.832956, 14.78706], [3.672737, 4.445919, 13.560805], [0.983413, 7.555479, 16.014679], [6.368603, 1.337075, 14.788223], [4.351342, 0.946021, 13.558284], [1.657105, 4.056594, 16.013718], [2.328525, 6.000626, 14.785369], [0.308308, 5.611176, 13.555807], [2.329997, 0.558439, 16.014576], [3.003248, 2.502094, 14.786529], [0.987176, 2.11546, 13.560444], [-1.710502, 5.222089, 16.014752], [-1.035577, 7.165366, 14.78687], [-3.054296, 6.773119, 13.565302], [8.389041, 1.724646, 16.014449], [-0.362817, 3.669152, 14.785222], [7.042222, 3.27806, 13.557952], [4.349077, 6.389487, 16.014227], [0.310602, 0.170437, 14.786028], [3.000695, 7.949407, 13.563035]]}}, "run_times": ["r²SCAN+rVV10 relaxation of a free sheet in VASP, on 10×10 k-points (3 atoms): 177 s on 16 vCPUs (AMD EPYC).", "r²SCAN and HSE06 bands of a free sheet in VASP, on 18×18 k-points, 2 runs (3 atoms): 285 to 328 s each on 16 vCPUs (AMD EPYC).", "r²SCAN bands of a free sheet with spin–orbit coupling in VASP, on 36×36 k-points, 2 runs (3 atoms): 313 to 400 s each on 16 vCPUs (AMD EPYC).", "r²SCAN+rVV10 relaxation of a free sheet in VASP, on 9×9 k-points (3 atoms): 196 s on 16 vCPUs (Intel Xeon).", "r²SCAN+rVV10 search for the stack's spacing in VASP, on 3×3 k-points (48 atoms): 690 s on 16 vCPUs (AMD EPYC).", "r²SCAN+rVV10 relaxation of the stack in VASP, on 3×3 k-points (48 atoms): 1,713 s on 16 vCPUs (AMD EPYC).", "r²SCAN+rVV10 energy and dipole of the stack in VASP, on 3×3 k-points (48 atoms): 640 s on 16 vCPUs (AMD EPYC).", "r²SCAN+rVV10 energy and dipole of the stack's lower sheet in VASP, on 3×3 k-points (27 atoms): 481 s on 16 vCPUs (AMD EPYC).", "r²SCAN+rVV10 energy and dipole of the stack's upper sheet in VASP, on 3×3 k-points (21 atoms): 258 s on 16 vCPUs (AMD EPYC)."]}